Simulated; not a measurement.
{"formula": "CaZr(SO4)3", "space_group": "R3c", "property": "lattice thermal conductivity", "of": {"temperature_K": 600}, "method": {"name": "the phonons' Boltzmann equation by relaxation times, with three-phonon and isotope scattering, and wave-like tunnelling between branches, on forces from r²SCAN", "program": "The DFT code and phono3py 4.13, with our own scripts for the force constants", "known_error": "In our tests near 300 K, some in PBEsol, crystals that were too anharmonic for this method or had imaginary modes came out at 0.3 to 4 times the measured value."}, "notes": ["The crystal is taken as perfectly ordered, and any mixing of its elements on one kind of site, as in a solid solution, would usually lower the conductivity, and greatly if their masses differ widely.", "An element's sites are numbered in the order in which the structure lists them.", "Wavevectors q are in the reciprocal axes of the conventional cell.", "The remaining notes are on the crystal's structure and ground state.", "The gap in r²SCAN is typically 20 to 30% too narrow, by our tests."], "caution": "Some of these results are doubtful; see the notes after them.", "values": {"conductivity_W_per_m_K": null}, "structure": {"cell": {"a": 8.993, "c": 23.618}, "sites": [["Ca", "6a", 0, 0, -0.0044], ["Zr", "6a", 0, 0, 0.2075], ["S", "18b", 0.0682, 0.3731, 0.2728], ["O", "18b", 0.0283, 0.2073, 0.5582], ["O", "18b", 0.0747, 0.2132, 0.2585], ["O", "18b", 0.0958, 0.4373, 0.6237], ["O", "18b", 0.1906, 0.4527, 0.3218]], "relaxed_in": "r²SCAN", "starting_structure": "a calculated one from the Materials Project"}, "ground_state": {"method": "r²SCAN", "program": "dft", "energy_above_hull_meV_per_atom": 2, "magnetic_order": "none"}, "notes_on_the_results": {"notes": ["The conductivity isn't settled, since the fitted force constants give imaginary phonons, among them one of 6i cm⁻¹ at q = (1/2, 0, 0) (in the Brillouin zone of R3c), with 80% of its kinetic energy on O (25% on O3 and 21% on O1) and 13% on S, which may be the fit's error or a real instability.", "With the imaginary modes simply left out, phono3py gives 0.95 W/(m K) at 600 K, as a mean over directions, with principal values from 0.95 to 0.97. That is by relaxation times and tunnelling, and without four-phonon scattering. It may be far off, and counts as no value. In our test in DFT, five real crystals with modes of up to 110i cm⁻¹ came out at 0.3 to 1.9 times their measured conductivities.", "In its harmonic spectrum, by frozen waves, a mode at Γ or on the zone's boundary is too soft, beside the calculation's noise, to be sure of its frequency or that it's real."]}, "run_times": {"this_property": ["Drawing of randomly displaced supercells: 3 s on 4 vCPUs (AMD EPYC).", "r²SCAN single point, 52 runs: from 8 s (102 atoms, 2 k-points) to 35 s (136 atoms, 4 k-points) on 16 vCPUs, summing to 16 min.", "r²SCAN DFPT permittivity and Born charges with their ground state (34 atoms, 16 k-points, further k-points of its own for the field's response): 23 s on 16 vCPUs (AMD EPYC).", "phono3py, harmonic phonons, after a fit of force constants to given forces (34 atoms, 225 q-points): 3.1 min on 16 vCPUs (Intel Xeon).", "phono3py, phonon Boltzmann transport by relaxation times with three-phonon scattering, after a fit of force constants to given forces (34 atoms, 225 q-points): 6.4 min on 16 vCPUs (AMD EPYC).", "Together these used 7.1 vCPU-hours."]}}